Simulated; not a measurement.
{"formula": "GdCdSn2", "space_group": "P4/mmm", "property": "plasma frequency and Fermi velocity", "method": {"name": "r²SCAN", "program": "The DFT code and BoltzTraP2 26.3.1", "known_error": "In our tests on 28 metals, its plasma frequencies missed the measured ones by 13% in the median and were mostly too high, most of all in the magnets Fe and FeSn, at 1.7 and 2.6 times the measured."}, "notes": ["BoltzTraP2 interpolated the bands from 12180 irreducible k-points. The sums over the Fermi surface are at 300 K, without spin–orbit coupling. The plasma frequency is Drude's, unscreened. All electrons are taken to have one mean free path λ, which isn't calculated. Correlations that make electrons heavier are left out.", "These are the figures of the magnetic order that is given, and can change much with that order.", "The remaining notes are on the crystal's structure and ground state.", "r²SCAN can choose the wrong magnetic order in a metal."], "values": {"plasma_frequency_eV": 5.61, "rms_fermi_velocity_1e5_m_per_s": 8.81, "resistivity_times_mean_free_path_1e-16_ohm_m2": 14.6, "lowest_plasma_frequency_eV": 5.1, "highest_plasma_frequency_eV": 5.85, "resistivity_times_mean_free_path_along_best_axis_1e-16_ohm_m2": 13.8, "resistivity_times_mean_free_path_along_worst_axis_1e-16_ohm_m2": 16.6}, "structure": {"cell": {"a": 4.755, "c": 4.422}, "sites": [["Gd", "1a", 0, 0, 0], ["Cd", "1c", 0.5, 0.5, 0], ["Sn", "2e", 0, 0.5, 0.5]], "relaxed_in": "r²SCAN", "starting_structure": "a calculated one, made by putting other elements into a structure from the Materials Project or the Crystallography Open Database and relaxing it with the learned potential PET-OMat"}, "ground_state": {"method": "r²SCAN", "program": "dft", "energy_above_hull_meV_per_atom": 0, "magnetic_order": "antiferromagnetic"}, "notes_on_the_results": {"notes": ["The plasma frequency is 5.85 eV in the ab plane and 5.10 along c, with a root mean square of 5.61. On their own k-mesh, these sums have 0.39 states per eV and atom at the Fermi level.", "The resistivity times λ is 13.8 × 10⁻¹⁶ Ω m² in the ab plane and 16.6 along c, with a harmonic mean of 14.6."]}, "run_times": {"this_property": ["r²SCAN single point with band energies, 30 runs (8 atoms, 432 k-points, spin-polarised): from 11 s (bands at 48 k-points) to 2.5 min (bands at 937 k-points) on 16 vCPUs, summing to 26 min.", "BoltzTraP2, band interpolation and Boltzmann transport, 5 runs (8 atoms, 12 bands): from 15 s (270 irreducible k-points) to 28 s (1,650 irreducible k-points) on 4 vCPUs (AMD EPYC), summing to 96 s.", "BoltzTraP2, band interpolation and Boltzmann transport, 2 runs (8 atoms, 12 bands): 2.3 min (4,410 irreducible k-points) and 13 min (12,180 irreducible k-points) on 32 vCPUs.", "Together these used 16 vCPU-hours."]}}